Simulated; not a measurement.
{"formula": "Hf3Zr3PtBi2", "space_group": "P-62m", "property": "orbital make-up of the electronic states", "method": {"name": "r²SCAN, with Löwdin's projections of the states", "program": "our DFT code", "known_error": "In our tests on 61 crystals, our DFT code and VASP agreed within 0.05 eV on a centre and 1 point on a share nine times in ten, but another choice of orbitals often changes a share by 10 to 60% of itself, and typically moves a centre by 0.1 eV, or by 0.3 for an early metal's d and 0.7 for a metal's p."}, "notes": ["Our DFT code projects the states on free atoms' orbitals, made orthogonal by Löwdin's method, and our own script averages over energy, so counts and shares are approximate.", "A shell's centre is the mean energy of the middle 80% of its filled states, over all its element's atoms, and its marks are the means around their 10% and 90% points. Its count includes its share of the bonds, so a formally empty shell has one too.", "Energies are from the Fermi level, and states are counted down to −12 eV, or −17 for Hf 5d, Zr 4d, Bi 6s and Bi 6p. A shell may have gaps between its marks, so its centre is a mean and needn't be a level. Weight in a distant band can pull a mark far out, and the centre too.", "Densities of states are of both spins, and are converged to about 5%, except beside narrow peaks and in dips. Those at the Fermi level are averaged over about 0.1 eV, so beside a steep edge they take in its tail.", "The rest of the states lies in shells that aren't named, such as most elements' outer s, or in no orbital, as between the atoms. Most metals' empty p shells aren't projected on, so their neighbours' counts and shares take in part of that weight.", "These states are calculated without spin–orbit coupling, which would split Bi 6p, Hf 5d and Pt 5d."], "values": {"filled_shells": {"Hf 5d": {"electrons_per_atom": 3.0, "centre_eV": -2.04, "lower_mark_eV": -5.0, "upper_mark_eV": -0.4}, "Zr 4d": {"electrons_per_atom": 3.2, "centre_eV": -1.7, "lower_mark_eV": -5.0, "upper_mark_eV": -0.4}, "Pt 5d": {"electrons_per_atom": 8.7, "centre_eV": -4.55, "lower_mark_eV": -5.2, "upper_mark_eV": -3.3}, "Bi 6s": {"electrons_per_atom": 1.5, "centre_eV": -11.91, "lower_mark_eV": -12.5, "upper_mark_eV": -9.8}, "Bi 6p": {"electrons_per_atom": 3.6, "centre_eV": -3.69, "lower_mark_eV": -5.3, "upper_mark_eV": -1.6}}, "states_at_the_fermi_level_per_eV_per_atom": 0.56, "mean_states_per_eV_per_atom_in_ranges_from_the_fermi_level": {"−1.5 to 0 eV": 0.95, "−0.3 to 0 eV": 0.59, "0 to 0.3 eV": 0.56, "0 to 1.5 eV": 0.71}, "shares_at_the_fermi_level_percent": {"Zr 4d": 48, "Hf 5d": 39, "Pt 5d": 4, "Bi 6p": 2, "the rest": 7}, "states_at_the_fermi_level_per_eV_per_atom_of_its_element": {"Hf 5d": 0.65, "Zr 4d": 0.8, "Pt 5d": 0.19, "Bi 6s": 0.005, "Bi 6p": 0.045}}, "structure": {"cell": {"a": 7.893, "c": 3.73}, "sites": [["Hf", "3f", 0.2446, 0, 0], ["Zr", "3g", 0.5998, 0, 0.5], ["Pt", "1b", 0, 0, 0.5], ["Bi", "2c", "1/3", "2/3", 0]], "relaxed_in": "r²SCAN", "starting_structure": "a calculated one from the Open Quantum Materials Database"}, "ground_state": {"method": "r²SCAN", "program": "our DFT code", "energy_above_hull_meV_per_atom": 0, "magnetic_order": "none"}, "notes_on_the_results": {"notes": ["Within 1.5 eV of the Fermi level the density of states, per eV and atom and averaged over about 0.1 eV, is highest (1.43) at −0.60 eV. It stays above half of that from −1.53 to −0.38 eV, which reaches beyond those 1.5 eV. Within 1.5 eV of the Fermi level it is lowest (0.49) at +0.70 eV."]}, "run_times": {"this_property": ["Our DFT code, r²SCAN single point with density of states (9 atoms, 250 k-points, 1,800-point k-mesh for the density of states): 33 s on 16 vCPUs (AMD EPYC)."]}}